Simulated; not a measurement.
{"formula": "Mn2Pt6B", "space_group": "Fm-3m", "property": "electric field gradients and quadrupole couplings", "method": {"name": "r²SCAN", "program": "dft", "known_error": "These runs use the DFT code's usual PAW data, as the ground state did."}, "notes": ["The gradients are for atoms at rest. Vzz is the tensor's principal value of largest size.", "Spin–orbit coupling is left out, which can move the gradients at and beside Pt. In our tests it moved some heavy elements' by next to nothing, and Bi's in Bi₂Se₃ by over half.", "We haven't compared a gradient at Pt with measurement, so the known error doesn't cover it.", "The gradients are those of the magnetic state, whose order, uneven filling of the orbitals or slight distortion can give a site a gradient or an asymmetry that the structure's symmetry forbids. Where it makes a site's atoms differ, the largest is given.", "The remaining notes are on the crystal's structure and ground state.", "r²SCAN can give a metal moments that are too large, or that the real one lacks, and can choose the wrong order."], "caution": "The crystal's structure or ground state is in some doubt; see the notes after the results.", "values": {"sites": {"Mn": {"Vzz_1e21_V_per_m2": 0.0}, "Pt": {"Vzz_1e21_V_per_m2": -5.7, "asymmetry": 0.0, "Vzz_axis": "along ⟨100⟩ (towards a neighbouring B)"}, "B": {"Vzz_1e21_V_per_m2": 0.0}}}, "structure": {"cell": {"a": 8.064}, "sites": [["Mn", "8c", 0.25, 0.25, 0.25], ["Pt", "24e", 0.2574, 0, 0], ["B", "4a", 0, 0, 0]], "relaxed_in": "r²SCAN", "starting_structure": "a calculated one from the Alexandria database"}, "ground_state": {"method": "r²SCAN", "program": "dft", "energy_above_hull_meV_per_atom": 0, "magnetic_order": "ferromagnetic", "kind_of_order_is_decided_in_this_method": false}, "notes_on_the_results": {"notes": ["Among the atoms of Pt, Vzz lies along 3 different directions.", "By Löwdin's projections in the DFT code, Pt's d orbitals hold 9.04 electrons, and dxy + dx²−y² − (dxz + dyz)/2 − dz² is +0.25, with z along the axis of Vzz. These counts move charge from anions to cations, so they compare only between sites with like neighbours, and to about 0.03 electron. A positive imbalance makes Vzz more positive, but uneven p orbitals, which aren't counted, often outweigh it.", "The gradient at Pt is what is left of large parts that cancel.", "The remaining notes are on the crystal's structure and ground state.", "The magnetic order is undecided, since the lowest states are too close to rank with confidence."]}, "run_times": {"this_property": ["r²SCAN single point with electric field gradients (9 atoms, 15×15×15 k-mesh, spin-polarised): 2.2 min on 4 vCPUs (Intel Xeon).", "r²SCAN single point with electric field gradients on a coarser k-mesh as a check (9 atoms, 11×11×11 k-mesh, spin-polarised): 73 s on 4 vCPUs (Intel Xeon).", "r²SCAN single point (9 atoms, 864 k-points, spin-polarised): 50 s on 4 vCPUs (AMD EPYC).", "Together these used 17 vCPU-minutes."]}}